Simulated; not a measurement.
{"formula": "HfMn2Pd8", "space_group": "C2/m", "property": "Bader charges", "method": {"name": "r²SCAN, with Bader's analysis of the density", "program": "our DFT code", "known_error": "In our tests on over 100 crystals, our DFT code's and VASP's mean charges of an element differed by 0.01 e in the median, and by about 0.3 e at most, in perchlorates, where our DFT code's match a calculation with all the electrons."}, "notes": ["Sites are numbered by element in the order of the structure's list, and are given only where an element's atoms differ by 0.05 e or more.", "A Bader charge is not an oxidation state: in a salt it's usually smaller, and in an alloy it also counts how the atoms share the space.", "Our own script averages the atoms' charges, and gives any maximum of the density on a bond between two like atoms of a non-metal or metalloid to those atoms.", "Electrons between the atoms, as in an electride, count as an atom's unless the density has a maximum there.", "The values leave out spin–orbit coupling.", "The remaining notes are on the crystal's structure and ground state.", "r²SCAN can give a metal moments that are too large, or that the real one lacks, and can choose the wrong order."], "values": {"mean_charges_e": {"Hf": 1.87, "Mn": 0.88, "Pd": -0.45}, "charges_of_unlike_sites_e": {"Pd1": -0.45, "Pd2": -0.43, "Pd3": -0.52, "Pd4": -0.41}, "mean_basin_volumes_Å3": {"Hf": 12.2, "Mn": 11.4, "Pd": 16.7}}, "structure": {"cell": {"a": 14.096, "b": 3.994, "c": 6.226, "beta": 106.29}, "sites": [["Hf", "2a", 0, 0, 0], ["Mn", "4i", 0.2752, 0, 0.354], ["Pd", "4i", 0.0962, 0, 0.4577], ["Pd", "4i", 0.1817, 0, 0.9173], ["Pd", "4i", 0.3602, 0, 0.8109], ["Pd", "4i", 0.4557, 0, 0.2736]], "relaxed_in": "r²SCAN", "starting_structure": "a calculated one from the Alexandria database"}, "ground_state": {"method": "r²SCAN", "program": "our DFT code", "energy_above_hull_meV_per_atom": 47, "magnetic_order": "antiferromagnetic"}, "run_times": {"this_property": ["Our DFT code, r²SCAN single point with Bader charges (22 atoms, 280 k-points, spin-polarised): 88 s on 16 vCPUs (AMD EPYC)."]}}